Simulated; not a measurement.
{"formula": "BaMg2P2", "space_group": "Fddd", "property": "relaxed structure and formation energy", "method": {"name": "r²SCAN+rVV10", "program": "dft"}, "notes": ["A learned potential took the relaxation's first steps, and DFT finished it. No distortion of lower symmetry was looked for, except any that an order of spins or orbitals brings, so the crystal may be unstable against one.", "The hull is built from a list of measured and predicted phases of these elements, in the same method. Most of those were relaxed by a learned potential and then loosely by DFT, which in a few left the potential's cell as it was.", "The formation energy is relative to bcc Ba, hcp Mg and black P (measured enthalpies usually start from red P or else from white P, which lies higher).", "The gap in r²SCAN+rVV10 is typically 20 to 30% too narrow, by our tests."], "structure": {"origin_choice": 2, "cell": {"a": 8.371, "b": 10.764, "c": 11.177}, "sites": [["Ba", "8a", 0.125, 0.125, 0.125], ["Mg", "16g", 0.125, 0.125, 0.4933], ["P", "16f", 0.125, 0.4247, 0.125]], "relaxed_in": "r²SCAN+rVV10", "before_relaxation": {"source": "a calculated one from the Alexandria database", "space_group": "Fddd", "origin_choice": 2, "cell": {"a": 8.474, "b": 10.834, "c": 11.228}, "sites": [["Ba", "8a", 0.125, 0.125, 0.125], ["Mg", "16g", 0.125, 0.125, 0.493], ["P", "16f", 0.125, 0.4245, 0.125]]}}, "values": {"formation_energy_eV_per_atom": -1.076, "energy_above_hull_meV_per_atom": 57, "cohesive_energy_eV_per_atom": 3.67, "band_gap_eV": 1.26, "gap_is_direct": false, "least_direct_gap_eV": 1.3, "density_g_per_cm3": 3.27, "volume_Å3_per_atom": 25.18, "magnetic_order": "none", "dimensions_of_bonding": 3, "is_polar": false, "nearest_neighbours_Å": {"Mg–P": 2.53, "Ba–P": 3.23}, "neighbours": {"Ba": "6 P (2 at 3.23 and 4 at 3.53 Å)", "Mg": "4 P (2 at 2.53 and 2 at 2.61 Å) [MgP₄ tetrahedron, angles 97 to 118°]", "P": "4 Mg (2 at 2.53 and 2 at 2.61 Å) and 3 Ba (1 at 3.23 and 2 at 3.53 Å)"}, "shortest_distances_of_other_pairs_Å": {"Mg–Mg": 2.94, "Ba–Mg": 3.66}, "lowest_mixture_of_other_formulas": [{"formula": "Mg3P2", "space_group": "Ia-3", "share_of_atoms": 0.5, "formation_energy_eV_per_atom": -0.811, "structure_is_from": "the Materials Project"}, {"formula": "Ba2MgP2", "space_group": "Ibam", "share_of_atoms": 0.5, "formation_energy_eV_per_atom": -1.214, "structure_is_from": "our own calculations"}], "energy_above_that_mixture_meV_per_atom": -63}, "notes_on_the_results": {"notes": ["Through its 6 P, Ba shares edges with 4 Ba and 6 Mg, and corners with 4 Ba (Ba–P–Ba 163°) and 12 Mg. Through its 4 P, Mg shares edges with 3 Ba and 3 Mg, and corners with 6 Ba and 6 Mg (Mg–P–Mg 118 to 156°).", "The crystal lies 57 meV per atom above another structure of this formula, one from the Materials Project in space group P-3m1. That structure has a formation energy of −1.133 eV per atom and 24.9 Å³ per atom, and is listed with 5 atoms in its primitive cell. On its own mesh of k-points, that structure's gap is 1.6 eV in r²SCAN+rVV10. The Materials Project or the COD lists a sample in that space group.", "No moments survive from a start with parallel spins.", "The band gap is indirect, from a point near k = (0, 0.44, 0) to Γ. At their nearest, the two edges' k-points lie 0.26 Å⁻¹ apart. The least direct gap lies at Γ. Here k is in the reciprocal axes of the conventional cell."], "on_the_method": {"known_error": "On compounds with a large volume per atom in our tests, it missed measured formation enthalpies by 0.06 eV per atom and volumes by 1.7% on average. Its competing phases and elements may have used any of our builds. Put on one zero, their energies agreed within 0.13 meV per atom in nine of ten, but about one magnetic run in fifty ended in another state."}}, "run_times": {"relaxation_and_ground_state": ["The learned potential PET-MAD, first guess at the structure, which DFT may not use (10 atoms): 12 s on 4 vCPUs (AMD EPYC).", "r²SCAN+rVV10 single point, 2 runs (10 atoms): 12 s (36 k-points, spin-polarised) and 16 s (192 k-points) on 4 vCPUs (Intel Xeon).", "r²SCAN+rVV10 relaxation (10 atoms, 36 k-points, 5 steps): 17 s on 4 vCPUs (Intel Xeon).", "r²SCAN+rVV10 single point with band energies, 2 runs (10 atoms, 36 k-points): 11 s (bands at 11 k-points) and 20 s (bands at 47 k-points) on 4 vCPUs (Intel Xeon).", "Together these used 5.9 vCPU-minutes."]}}